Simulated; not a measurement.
{"formula": "V6WRu", "space_group": "Amm2", "property": "orbital make-up of the electronic states", "method": {"name": "r²SCAN, with Löwdin's projections of the states", "program": "our DFT code", "known_error": "In our tests on 61 crystals, our DFT code and VASP agreed within 0.05 eV on a centre and 1 point on a share nine times in ten, but another choice of orbitals often changes a share by 10 to 60% of itself, and typically moves a centre by 0.1 eV, or by 0.3 for an early metal's d and 0.7 for a metal's p."}, "notes": ["Our DFT code projects the states on free atoms' orbitals, made orthogonal by Löwdin's method, and our own script averages over energy, so counts and shares are approximate.", "A shell's centre is the mean energy of the middle 80% of its filled states, over all its element's atoms, and its marks are the means around their 10% and 90% points. Its count includes its share of the bonds, so a formally empty shell has one too.", "Energies are from the Fermi level, and states are counted down to −12 eV, or −17 for V 3d and W 5d. A shell may have gaps between its marks, so its centre is a mean and needn't be a level. Weight in a distant band can pull a mark far out, and the centre too.", "Densities of states are of both spins, and are converged to about 5%, except beside narrow peaks and in dips. Those at the Fermi level are averaged over about 0.1 eV, so beside a steep edge they take in its tail.", "The rest of the states lies in shells that aren't named, such as most elements' outer s, or in no orbital, as between the atoms. Most metals' empty p shells aren't projected on, so their neighbours' counts and shares take in part of that weight.", "These states are calculated without spin–orbit coupling, which would split W 5d."], "caution": "The crystal's structure or ground state is in some doubt; see the notes after the results.", "structure": {"cell": {"a": 4.265, "b": 6.019, "c": 8.422}, "sites": [["V", "2a", 0, 0, 0], ["V", "2b", 0.5, 0, 0.2423], ["V", "4d", 0, 0.2487, 0.2448], ["V", "4e", 0.5, 0.2469, 0.9949], ["W", "2a", 0, 0, 0.4919], ["Ru", "2b", 0.5, 0, 0.747]], "relaxed_in": "r²SCAN", "starting_structure": "a calculated one from the Alexandria database"}, "values": {"filled_shells": {"V 3d": {"electrons_per_atom": 3.9, "centre_eV": -1.56, "lower_mark_eV": -3.6, "upper_mark_eV": -0.3}, "W 5d": {"electrons_per_atom": 5.2, "centre_eV": -2.3, "lower_mark_eV": -4.0, "upper_mark_eV": -0.7}, "Ru 4d": {"electrons_per_atom": 7.3, "centre_eV": -3.07, "lower_mark_eV": -4.2, "upper_mark_eV": -1.4}}, "states_at_the_fermi_level_per_eV_per_atom": 1.01, "mean_states_per_eV_per_atom_in_ranges_from_the_fermi_level": {"−1.5 to 0 eV": 1.44, "−0.3 to 0 eV": 1.23, "0 to 0.3 eV": 0.75, "0 to 1.5 eV": 0.8}, "shares_at_the_fermi_level_percent": {"V 3d": 78, "W 5d": 5, "Ru 4d": 4, "the rest": 13}, "states_at_the_fermi_level_per_eV_per_atom_of_its_element": {"V 3d": 1.06, "W 5d": 0.44, "Ru 4d": 0.31}}, "ground_state": {"method": "r²SCAN", "program": "our DFT code", "energy_above_hull_meV_per_atom": 16, "magnetic_order": "ferromagnetic", "kind_of_order_is_decided_in_this_method": false}, "notes_on_the_results": {"notes": ["Within 1.5 eV of the Fermi level the density of states, per eV and atom and averaged over about 0.1 eV, is highest (1.66) at −0.75 eV. It stays above half of that from −1.83 to +0.13 eV, which reaches beyond those 1.5 eV. Within 1.5 eV of the Fermi level it is lowest (0.39) at +0.40 eV.", "The remaining notes are on the crystal's structure and ground state.", "The magnetic order is undecided, since the lowest states are too close to rank with confidence. DFT often gives a metal weak moments that the real one lacks, so this one's may not be real."]}, "run_times": {"this_property": ["Our DFT code, r²SCAN single point with density of states, 2 runs (8 atoms, 3,136-point k-mesh for the density of states, spin-polarised): 1.9 min (392 k-points) and 3.5 min (1,573 k-points) on 16 vCPUs (AMD EPYC)."]}}